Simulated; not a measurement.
{"step": "CH3N* → CH2N* + H*", "face": "HfN(100)", "about": "Part of a network of reactions for the thermal atomic layer deposition of HfN on itself. The slab was cut from the crystal at rev-vdW-DF2's lattice (a = 4.529 Å), and is 6.9 Å thick, with its lowest 50% of atoms held and Hf and N outermost. In rev-vdW-DF2 it had the lowest surface energy of 6 endings with the film's own formula, of 6 low-index faces that aren't polar, each in its smallest cell. In rev-vdW-DF2's tests of this slab with Cl, CO and an adatom, a finer k-mesh than the energies' moved an energy of adsorption by up to 0.02 eV (1.1%), a wider cell (where the site was the same) by 0.01 eV (0.6%), and more held layers by 0.07 eV (3.0%), where the percentages are of those energies' mean size. Its low work function can bring the program's warning of density in the vacuum, but 7.5 Å more vacuum moved the energies of NH₃, NH₂ and Br by at most 0.001 eV (0.1% of their binding). Vibrations are taken on a rigid slab, so by the reduced mass the stretch of a bond to one of its N, other than H's, can be a quarter or more too low.", "method": "Plane-wave PAW DFT in our DFT code. rev-vdW-DF2 made the structures and vibrations, from starts that learned potentials proposed, and r²SCAN+rVV10, optB88-vdW and RPBE are single points on those structures. optB88-vdW is close kin to rev-vdW-DF2, so their agreement shows little, and RPBE has no dispersion, so it binds large fragments too weakly. A star marks what is adsorbed. Each fragment is alone in its cell on a clean face, where a film that grows is crowded and rough. Energies are electronic, with no zero-point energy unless they say so. The slab is Hf40N40, with its lowest 40 atoms held, in a cell of 1.03 nm² by 25 Å, with a dipole correction. Its k-mesh is 2×2 shifted for structures and 3×3 for energies, which are extrapolated from a Gaussian smearing of 0.2 eV. Each energy had a search for lower electronic states. rev-vdW-DF2's also tested for a magnet, and the other methods have spin only where it found one. Wavenumbers are with the slab held still, so by the reduced mass the stretch of a bond to one of its atoms is too low, by up to about half where that atom is much the lighter. Reactants and products are each at their lowest found, and apart, from runs that aren't among those timed here. Atoms count as bonded within 1.22 times the sum of their covalent radii plus 0.1 Å, and hollows of different stacking aren't told apart.", "search": "The learned potential PET-MAD began 18 scans and 40 guesses with the bonds half made, and refined the lowest, which it also tried at 24 other places. Another learned potential climbed from 32 copies of the lowest tops. DFT tried 3 of the lowest paths, and a lower one may exist. Moves between sites and conformers are taken to be faster than the step. One calculator jumped between all these structures, which is the likely cause of any warning on its trajectory's energy.", "known_errors": ["Against 15 barriers of small molecules on Ru, Rh, Ir and NiAl, derived from measurements (three are those of functionals that match molecular beams, one of them RPBE), the mean absolute error was 0.41 eV (46% of the mean size) in rev-vdW-DF2, 0.50 (55%) in r²SCAN+rVV10, 0.35 (39%) in optB88-vdW and 0.16 (18%) in RPBE. On average rev-vdW-DF2 put the 7 from the gas 0.56 eV (77%) too low, the 5 splittings on the surface 0.29 eV (31%) too low and the 3 recombinations 0.28 eV (22%) too high. In rev-vdW-DF2, 29 differences between them of over 0.2 eV (0.87 on average) were 58% off, and 86% had the right sign. So rev-vdW-DF2 missed our pass mark (0.2 eV and 25%, with differences under 50% off and 85% right in sign). RPBE met it. Trends between faces are barely tested. No measured case had a halogen, a precursor or a large ligand, or was on Mo or a silicide.", "A random 162 steps were searched again on PET-MAD alone, about three times as hard and from another seed. In rev-vdW-DF2 its top was over 0.1 eV lower (about 14% of a typical barrier) in 24, and that much higher in 11. Only 10 of the lower ones were converged saddles that lead to the products, and those were at most 0.5 eV lower.", "As a test of the program alone, VASP made r²SCAN+rVV10 single points on the same structures for 1099 steps of smaller fragments without spin. Its barriers differed from our DFT code's by a mean 0.004 eV (0.6% of their mean size), and by at most 0.03."], "outcome": "The top is a saddle that was converged on DFT's forces, with a negative curvature along its mode. DFT relaxations from its two sides gave the structures before and after it. Those could stop at 0.05 eV/Å, so either may be a shelf and no true minimum.", "top_above_the_reactants_eV": {"rev-vdW-DF2": 0.5, "r²SCAN+rVV10": 0.49, "optB88-vdW": 0.49, "RPBE": 0.74, "range": "0.25 eV, 45% of their mean size (0.01 eV without RPBE)"}, "reaction_energy_eV": {"rev-vdW-DF2": 0.1, "r²SCAN+rVV10": 0.07, "optB88-vdW": 0.04, "RPBE": 0.16, "range": "0.12 eV, of values near zero (0.06 eV without RPBE)", "signs": "agree"}, "rates": {"about": "By transition-state theory, at kT/h over the highest in free energy of the top and the two sides, with no tunnelling, diffusion or count of equivalent paths. Where two fragments meet, a constant is per site, and is to be multiplied by both coverages. The adsorbate's atoms vibrate harmonically on a rigid slab, with imaginary modes and those under 50 cm⁻¹ raised to that, which understates the entropy of what is loosely bound.", "°C": [200, 300, 400], "forward": {"rev-vdW-DF2_zero_point_change_to_the_top_eV": -0.16, "rev-vdW-DF2_prefactor_over_the_top_at_300_°C_per_s": "8.7e+11", "log10_rate_constant_per_s": {"rev-vdW-DF2": [8.3, 9.0, 9.5], "r²SCAN+rVV10": [8.4, 9.0, 9.5], "optB88-vdW": [8.4, 9.1, 9.5], "RPBE": [5.7, 6.9, 7.7], "range": [2.7, 2.2, 1.8], "range_without_RPBE": [0.1, 0.1, 0.0]}}, "backward": {"rev-vdW-DF2_zero_point_change_to_the_top_eV": 0.02, "rev-vdW-DF2_prefactor_over_the_top_at_300_°C_per_s": "6.5e+11", "log10_rate_constant_per_s": {"rev-vdW-DF2": [7.3, 8.1, 8.6], "r²SCAN+rVV10": [7.1, 7.9, 8.5], "optB88-vdW": [6.9, 7.7, 8.3], "RPBE": [5.4, 6.5, 7.3], "range": [1.9, 1.6, 1.3], "range_without_RPBE": [0.4, 0.4, 0.3]}}}, "in_rev-vdW-DF2": {"apart": {"CH3N*": "N to 1 Hf", "CH2N*": "N to 1 Hf", "H*": "H to 1 Hf"}, "along_the_path": {"before": {"eV_against_the_top_on_the_structures_mesh": -0.24, "parting_C1–H2_Å": 1.17, "bonded": "N to 1 Hf"}, "top": {"eV_against_the_top_on_the_structures_mesh": 0.0, "parting_C1–H2_Å": 1.66, "bonded": "H to 1 Hf; N to 1 Hf"}, "after": {"eV_against_the_top_on_the_structures_mesh": -0.36, "parting_C1–H2_Å": 3.28, "bonded": "H to 1 Hf; N to 1 Hf"}}, "at_the_top": {"bonds_to_the_slab_Å": {"H2–Hf(s)": [2.02], "N5–Hf(s)": [1.97]}, "own_bonds_Å": {"C1–H3": 1.11, "C1–H4": 1.11, "C1–N5": 1.3}, "bader_charge_e": -1.11, "bader_charges_e": {"C1": 0.62, "H2": -0.41, "H3": 0.01, "H4": 0.01, "N5": -1.34}, "work_function_eV": {"clean": 2.87, "with_it": 3.29}, "d_band_centre_of_the_bonded_atoms_when_clean_eV": 1.44, "largest_move_of_a_slab_atom_Å": 0.36, "wavenumbers_cm-1": "564i 77 168 205 317 398 540 900 979 1115 1296 1426 1535 2840 2882", "structure_Å": "C1 0.00 0.00 2.86; H2 -0.32 1.37 1.98; H3 -1.05 0.02 3.23; H4 0.69 0.59 3.50; N5 0.43 -1.00 2.15; Hf(s) -0.43 1.71 0.00; Hf(s) 0.59 -1.36 0.22"}}, "run_times": ["a search for a fragment's poses with the learned potential PET-MAD (85 atoms): 144 s on 16 vCPUs (AMD EPYC).", "a search for a step's saddles with the learned potential PET-MAD (85 atoms): 1,087 s on 16 vCPUs (Intel Xeon).", "rev-vdW-DF2 search for a saddle and its ends in our DFT code, with the learned potential PET-MAD choosing the steps, 2 runs (85 atoms): 448 to 656 s each on 16 vCPUs (AMD EPYC).", "rev-vdW-DF2 relaxation of a slab in our DFT code (80 atoms): 41 s on 16 vCPUs (AMD EPYC).", "rev-vdW-DF2 single point on a slab in our DFT code, with a search for lower electronic states, 3 runs (80 to 85 atoms): 50 to 2,518 s each on 16 vCPUs (AMD EPYC, Intel Xeon).", "r²SCAN+rVV10 single point on a slab in our DFT code, with a search for lower electronic states, 2 runs (80 to 85 atoms): 185 to 250 s each on 16 vCPUs (AMD EPYC).", "optB88-vdW single point on a slab in our DFT code, with a search for lower electronic states, 2 runs (80 to 85 atoms): 68 to 212 s each on 16 vCPUs (AMD EPYC, Intel Xeon).", "RPBE single point on a slab in our DFT code, with a search for lower electronic states, 2 runs (80 to 85 atoms): 60 to 82 s each on 16 vCPUs (AMD EPYC).", "searches for saddles and their ends with a learned potential, and not DFT (85 atoms): 22 s on one shared H100.", "rev-vdW-DF2 force constants of an adsorbate by finite differences in our DFT code (85 atoms): 1,087 s on 16 vCPUs (Intel Xeon)."]}